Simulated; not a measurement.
{"formula": "Re", "space_group": "P6_3/mmc", "property": "vacancy", "of": {"defect": "Re vacancy", "charge": 0}, "method": {"name": "r²SCAN supercell, relaxed in a fixed cell", "program": "dft", "known_error": "In 25 pure metals the vacancy's energy was 0.3 eV from the measured one on average and up to 1.1 eV off; no alloy or metallic compound was checked, and of magnetic compounds only two oxides, whose O vacancies were 0.3 and 0.9 eV too high."}, "notes": ["It is in a supercell of 48 atoms that repeats every 9.6 Å.", "The values leave out spin–orbit coupling."], "caution": "The crystal's structure or ground state is in some doubt; see the notes after the results.", "structure": {"cell": {"a": 2.758, "c": 4.462}, "sites": [["Re", "2c", "1/3", "2/3", 0.25]], "relaxed_in": "r²SCAN", "starting_structure": "a measured one from the Crystallography Open Database"}, "values": {"formation_energy_with_its_atom_put_in_its_element_eV": 3.31, "the_same_with_no_atom_moved_eV": 3.65, "element_as": "hcp Re (space group P6_3/mmc)", "change_of_net_moment_muB": 0.0}, "ground_state": {"method": "r²SCAN", "program": "dft", "energy_above_hull_meV_per_atom": 0, "magnetic_order": "none"}, "notes_on_the_results": {"notes": ["Relaxing moves the nearest atoms: 12 Re by 0.03 Å inwards on average.", "A learned potential (PET-OMat) gave DFT its first guess, and found no other low minimum by pushing the atoms around this vacancy.", "The remaining notes are on the crystal's structure and ground state.", "Learned potentials relaxed some other structures of this formula and put them higher, and DFT didn't calculate them, so one may still be lower."]}, "run_times": {"this_property": ["The learned potential PET-OMat, relaxations of a supercell with a vacancy (47 atoms, 1 defect position): 20 s on 16 vCPUs (AMD EPYC).", "r²SCAN relaxation in a fixed cell, 2 runs (25 k-points): 62 s (48 atoms, 4 steps) and 77 s (47 atoms, 6 steps) on 16 vCPUs (AMD EPYC).", "r²SCAN single point, 3 runs (47 atoms): from 78 s (25 k-points, spin-polarised) to 1.7 min (6×6×6 k-mesh) on 16 vCPUs, summing to 4.7 min.", "r²SCAN single point, 3 runs: from 1 s (2 atoms, 600 k-points) to 41 s (47 atoms, 25 k-points) on 4 vCPUs (AMD EPYC), summing to 46 s.", "Together these used 2.0 vCPU-hours.", "Its runs, timed or not, include those on the perfect crystal, but not any shared ones behind its element's energy."]}}